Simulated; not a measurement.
{"series": "Ga on the Al site of amorphous Al₂O₃ in a stack of Al₂O₃ on GaN(0001), by its depth at interface 2, the N face, (000-1), of GaN under Al₂O₃", "what_changes": "its depth, and with it the local bonds and strain, and the potential of any built-in field, which in a glass is an accident of this small cell", "about": "These values are gathered from the members' own records, and the series may have further members that aren't given here. A pair of members is compared in the methods that have both. The methods disagree on it if two put it in opposite orders, each by more than any stated margin, and it's otherwise too close to tell if one is within that margin. Signs are counted likewise. A percentage is null where the mean size is within the margin. Agreement between methods doesn't show that they're right.", "quantities": [{"quantity": "the formation energy of charge 0, in eV, with atoms exchanged with their elements", "methods_and_checks": ["Plane-wave PAW DFT, with waves that fade out about a cutoff of 510 eV and end at 561, the one k-point (¼, ¼, ¼) and 0.01 eV of Gaussian smearing. The meta-GGA r²SCAN and the screened hybrid HSE06 each relaxed all the atoms, at a fixed lattice. Each cell is a periodic stack of 200 to 350 atoms or so, and a charge's images are corrected for in a model of layered dielectrics. Each charge has the lowest form that a search found near that site with the charge kept at the defect. Where a level lies outside the stack's gap, one of its charges is only metastable, and may lie several eV over a form that gives its carrier to the bands. A layer's band edges are calculated apart, in the same functional on a k-mesh, and lined up by the potential at its inner atoms. They are the bulk material's, and lack a thin layer's confinement, though a monolayer's are those of the lone sheet. A crystal's have r²SCAN's shift from spin–orbit coupling, which nothing else has, and a glass's lie in the tails of its bands. Against 10 measured levels of dangling bonds at Si and SiC under SiO₂, HSE06 was 0.58 eV off on average (28% of the gap). That failed our check, as it did no better between like cases than predicting no change. On Si its +1/0 levels were on average 0.31 eV too low (28%), and its 0/−1 levels 0.13 eV too high (12%). On SiC those of a C adatom over a second-layer C, which may not be the measured centre, were 2.01 eV too high (62%). On the hollow site, which was tried afterwards, its +1/0 level was 0.43 eV too low (13%), and its 0/−1 level 0.92 eV too high (28%). Against 46 measured levels of main-group defects in bulk crystals, placed in the middle of such stacks' channels, HSE06 gave a value for 43, and was 0.13 eV off on average (7% of the gap). That missed our marks, but beat predicting no change between like cases. Against 24 measured levels of transition metals placed likewise, HSE06 was 0.18 eV off on average (13% of the gap). That passed our check. Against 9 measured levels in insulators, which are less surely assigned, HSE06 gave a value for 7, and was 0.54 eV off on average (8% of the insulator's calculated gap), mostly too low. That missed our marks, but beat predicting no change between like cases. Against 36 measured valence offsets at insulators, HSE06 was 0.73 eV off on average (36% of their size), mostly too low. That missed our marks, but beat predicting no change between like cases. HSE06's isotropic hyperfine couplings were a median of 22% from 9 measured ones. That missed our marks, but beat predicting no change between like cases. On Al₂O₃ on GaN(0001): The disorder of so small a cell leaves a built-in field of about 0.9 V/nm in the film, in HSE06, which shifts its levels with depth. The Al₂O₃ has partly ordered, following the crystal, with its O in five planes, so it is no true glass, though its band edges are taken as the glass's."], "members": [{"member": "4.9 Å into the amorphous Al₂O₃ from interface 2, the N face, (000-1), of GaN under Al₂O₃ (at Al182, which was bonded to five O)", "note": "In HSE06 these atoms have left their sites in the clean stack, by up to 2.3 Å: in charge −1 and −2, Ga286. The energies and levels of such a charge include that rearrangement. In charge −2 the atoms ended in different forms in HSE06 and r²SCAN, so part of their difference is one of structure. A cell of twice the area moves HSE06's energy of charge −2 by -0.47 eV, so the values aren't converged to better than that.", "HSE06": 3.03, "HISS": 3.2, "r²SCAN": 3.09}, {"member": "3.1 Å into the amorphous Al₂O₃ from interface 2, the N face, (000-1), of GaN under Al₂O₃ (at Al236, which was bonded to four O)", "HSE06": 3.17, "HISS": 3.3, "r²SCAN": 3.24}, {"member": "1.1 Å into the amorphous Al₂O₃ from interface 2, the N face, (000-1), of GaN under Al₂O₃ (at Al251, which was bonded to four O and one N)", "HSE06": 2.64, "HISS": 2.78, "r²SCAN": 2.7}, {"member": "0.9 Å into the amorphous Al₂O₃ from interface 2, the N face, (000-1), of GaN under Al₂O₃ (at Al179, which was bonded to three O and one N)", "HSE06": 2.53, "HISS": 2.67, "r²SCAN": 2.62}], "agreement": {"margin": 0.05, "all methods": {"on_each_member's_sign": {"agree": 4, "disagree": 0}, "on_each_pair's_order": {"agree": 6, "disagree": 0}}, "HISS against HSE06": {"on_each_member's_sign": {"agree": 4, "disagree": 0}, "on_each_pair's_order": {"agree": 6, "disagree": 0}, "mean_difference": 0.145, "mean_absolute_difference_as_percent_of_the_mean_size": 5.1, "mean_absolute_difference_in_changes_between_members_as_percent_of_their_mean_size": 5.2}, "r²SCAN against HSE06": {"on_each_member's_sign": {"agree": 4, "disagree": 0}, "on_each_pair's_order": {"agree": 6, "disagree": 0}, "mean_difference": 0.07, "mean_absolute_difference_as_percent_of_the_mean_size": 2.5, "mean_absolute_difference_in_changes_between_members_as_percent_of_their_mean_size": 4.3}}}]}